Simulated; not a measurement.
{"formula": "Ti3Au4Al2", "space_group": "P-3m1", "property": "Bader charges", "method": {"name": "r²SCAN, with Bader's analysis of the density", "program": "our DFT code", "known_error": "In our tests on over 100 crystals, our DFT code's and VASP's mean charges of an element differed by 0.01 e in the median, and by about 0.3 e at most, in perchlorates, where our DFT code's match a calculation with all the electrons."}, "notes": ["Sites are numbered by element in the order of the structure's list, and are given only where an element's atoms differ by 0.05 e or more.", "A Bader charge is not an oxidation state: in a salt it's usually smaller, and in an alloy it also counts how the atoms share the space.", "Our own script averages the atoms' charges, and gives any maximum of the density on a bond between two like atoms of a non-metal or metalloid to those atoms.", "Electrons between the atoms, as in an electride, count as an atom's unless the density has a maximum there.", "The values leave out spin–orbit coupling.", "The remaining notes are on the crystal's structure and ground state.", "r²SCAN can give a metal moments that are too large, or that the real one lacks, and can choose the wrong order."], "structure": {"cell": {"a": 4.523, "c": 8.435}, "sites": [["Ti", "1a", 0, 0, 0], ["Ti", "2d", "1/3", "2/3", 0.4309], ["Au", "2c", 0, 0, 0.3325], ["Au", "2d", "1/3", "2/3", 0.0963], ["Al", "2d", "1/3", "2/3", 0.7697]], "relaxed_in": "r²SCAN", "starting_structure": "a calculated one from the Alexandria database"}, "values": {"mean_charges_e": {"Ti": 1.27, "Au": -1.59, "Al": 1.29}, "charges_of_unlike_sites_e": {"Ti1": 1.56, "Ti2": 1.12, "Au1": -1.74, "Au2": -1.45}, "mean_basin_volumes_Å3": {"Ti": 11.2, "Au": 24.0, "Al": 9.8}}, "ground_state": {"method": "r²SCAN", "program": "our DFT code", "energy_above_hull_meV_per_atom": 85, "magnetic_order": "ferromagnetic"}, "run_times": {"this_property": ["Our DFT code, r²SCAN single point with Bader charges (9 atoms, 726 k-points, spin-polarised): 20 s on 16 vCPUs (AMD EPYC)."]}}